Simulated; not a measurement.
{"formula": "Na2ZnSi3O8", "space_group": "P2_1", "property": "band gap", "method": {"name": "HSE06, without phonons or spin–orbit coupling, but for the values that name the coupling", "program": "dft"}, "structure": {"cell": {"a": 6.39, "b": 8.585, "c": 6.645, "beta": 103.78}, "sites": [["Na", "2a", 0.0895, 0, 0.4703], ["Na", "2a", 0.3309, 0.4392, 0.2181], ["Zn", "2a", 0.4662, 0.6284, 0.6056], ["Si", "2a", 0.0898, 0.1351, 0.9877], ["Si", "2a", 0.2528, 0.8174, 0.8956], ["Si", "2a", 0.3512, 0.3004, 0.7329], ["O", "2a", 0.0788, 0.9603, 0.8857], ["O", "2a", 0.1311, 0.2592, 0.8143], ["O", "2a", 0.1579, 0.6646, 0.9921], ["O", "2a", 0.2499, 0.1509, 0.2082], ["O", "2a", 0.2852, 0.7932, 0.6677], ["O", "2a", 0.2918, 0.4407, 0.5695], ["O", "2a", 0.4348, 0.1433, 0.6493], ["O", "2a", 0.4785, 0.8652, 0.0553]], "relaxed_in": "r²SCAN", "starting_structure": "a measured one from the Crystallography Open Database"}, "values": {"band_gap_eV": 5.92, "gap_type": "direct", "valence_top_at": "Γ", "conduction_bottom_at": "Γ", "least_direct_gap_eV": 5.92, "band_gap_with_spin_orbit_eV": 5.92}, "ground_state": {"method": "r²SCAN", "program": "dft", "energy_above_hull_meV_per_atom": 0, "band_gap_eV": 4.69, "magnetic_order": "none"}, "notes_on_the_results": {"notes": ["Spin–orbit coupling doesn't change the gap in r²SCAN on this structure, and so is taken not to change HSE06's."], "on_the_method": {"known_error": "In our tests on crystals other than halides to which it gave 4 to 6 eV, HSE06 missed 14 measured band gaps by 0.4 eV on average, nearly always too narrow, and 28 edges of absorption by as much, either way."}}, "run_times": {"this_property": ["HSE06 single point with band energies (28 atoms, 20 k-points, bands at 6 k-points): 55 s on 16 vCPUs (AMD EPYC).", "r²SCAN+SOC single point with band energies (28 atoms, 36 k-points, with a search for the band edges over many further k-points): 1.7 min on 16 vCPUs (AMD EPYC).", "Together these used 42 vCPU-minutes.", "Of these, the runs added for a study of the band edges with spin–orbit coupling (methods run: r²SCAN+SOC) used 28 vCPU-minutes.", "A calculation may also rest on runs that weren't added for it."]}}